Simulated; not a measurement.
{"formula": "SnSeS", "space_group": "P3m1", "property": "point defect", "of": {"defect": "S vacancy"}, "method": {"name": "DD-RSH-CAM supercell at one k-point, with the atoms held where r²SCAN+rVV10 left them after a search in PBEsol, and corrected for its size", "program": "VASP 6.6.1, with our DFT code for the band gap and the permittivities, and pydefect 0.10.1 for the correction", "known_error": "Seven anion vacancies' levels were 0.2 eV from measured ones on average."}, "notes": ["Charges from +2 to 0 were calculated, in a supercell of 54 atoms whose images lie 11.2 Å apart. There, at one mean-value k-point, away from Γ, VASP relaxed seven defect structures with PBEsol, and then, with r²SCAN+rVV10, the best at each charge that the defect held. A relaxation stops, often at its first step in the second functional, once it is predicted to gain under 4 meV more in the first or 8 meV in the second, and that gain is counted. One that runs out of steps may have up to 50 meV left. The size correction (after Kumagai and Oba) uses a static permittivity of 6.7 to 19.0 by axis.", "The remaining notes are on the crystal's structure and ground state.", "The gap in r²SCAN+rVV10 is typically 20 to 30% too narrow, by our tests.", "With spin–orbit coupling a gap in r²SCAN+rVV10 is usually too narrow, so it needn't be nearer the real one than the gap without."], "caution": "Some of these results are doubtful; see the notes after them.", "values": {"host_band_gap_eV": 1.87, "stable_charges": [2, 0], "further_charges_may_be_stable": true, "transition_levels": [{"charges": "+2/0", "above_valence_band_eV": 1.1, "below_conduction_band_eV": 0.78}]}, "structure": {"cell": {"a": 3.744, "c": 6.097}, "sites": [["Sn", "1a", 0, 0, 0], ["Se", "1b", "1/3", "2/3", 0.2611], ["S", "1c", "2/3", "1/3", 0.7624]], "relaxed_in": "r²SCAN+rVV10", "starting_structure": "a calculated one from the Materials Project"}, "ground_state": {"method": "r²SCAN+rVV10", "program": "our DFT code", "energy_above_hull_meV_per_atom": 14, "magnetic_order": "none"}, "notes_on_the_results": {"notes": ["VASP then ran DD-RSH-CAM on three of the defect's structures and on the perfect cell, with the atoms held. Those are the states that were stable in r²SCAN or might become so, and the hybrid hasn't tested any other charge. The valence-band top is the perfect cell's highest level, moved by r²SCAN's step from its k-point to the true top, and the gap of 1.9 eV is DD-RSH-CAM's by our DFT code. These values leave out spin–orbit coupling, which narrows the ground state's gap by 0.12 eV. DD-RSH-CAM's share of exact exchange falls from 100% at short range to 13% at long range, which is the inverse of the crystal's electronic permittivity, and is half way between at 0.4 Å.", "As the Fermi level rises through the gap, the defect's charge goes from +2 to 0. (+2/0) lies 1.10 eV above the valence-band top and 0.78 eV below the conduction-band bottom. It takes more than one electron at once, but there the charge +1 lies 0.00 eV higher, so near that a negative U isn't shown. No negative state was found to be stable in the gap.", "Counting from the valence-band top, the study from r²SCAN+rVV10's energies, in HSE06's gap of 1.6 eV, has (+2/+1) at 0.82 eV; (+1/0) at 0.87 eV. That puts (+2/+1) 0.80 eV and (+1/0) 0.76 eV below HSE06's conduction-band bottom.", "At a charge of +2, its 3 nearest Sn (at first 2.60 Å away) move about 0.25 Å outwards. At a charge of 0, its 3 nearest Sn (at first 2.60 Å away) move by up to 0.4 Å outwards and 0.5 Å inwards.", "No run was made at a negative charge, since the search stops where PBEsol shows no level of the defect's own for more electrons, so such a state isn't ruled out.", "The remaining notes are on the crystal's structure and ground state.", "Another structure of this formula, one from OQMD in space group Pmn2_1, lies 9 meV per atom below the crystal."]}, "run_times": {"this_property": ["Our DFT code, r²SCAN DFPT permittivity and Born charges with their ground state (3 atoms, 243 k-points, further k-points of its own for the field's response): 26 s on 4 vCPUs (Intel Xeon).", "Our DFT code, RPA@r²SCAN dielectric matrix at one q-point with its ground state (3 atoms, 9 k-points, 664 empty bands, 150 eV screening cutoff): 12 s on 4 vCPUs (Intel Xeon).", "Our DFT code, DD-RSH-CAM single point (3 atoms, 243 k-points): 24 s on 16 vCPUs (Intel Xeon).", "Our DFT code, DD-RSH-CAM's screened stand-in single point with band energies (3 atoms, 243 k-points, bands at 5 k-points): 38 s on 16 vCPUs (Intel Xeon).", "Our DFT code, r²SCAN single point, 2 runs (3 atoms): 6 s (144 k-points) and 11 s (600 k-points) on 4 vCPUs (AMD EPYC).", "Our DFT code, r²SCAN single point with band energies, 3 runs (3 atoms, 144 k-points): from 6 s (bands at 35 k-points) to 8 s (bands at 127 k-points) on 4 vCPUs (AMD EPYC), summing to 20 s.", "Our DFT code, HSE06 single point with band energies (3 atoms, 243 k-points, bands at 5 k-points): 41 s on 16 vCPUs (Intel Xeon).", "Our DFT code, r²SCAN single point with band energies (3 atoms, 288 k-points, bands at 4 k-points): 4 s on 4 vCPUs (Intel Xeon).", "Our DFT code, r²SCAN DFPT Γ-point phonons, permittivity and Born charges with their ground state (3 atoms, 243 k-points, further k-points of its own for the field's response): 44 s on 4 vCPUs (Intel Xeon).", "pydefect, finite-size charge corrections, 8 runs: 2 to 3 s each on 4 vCPUs (AMD EPYC), summing to 23 s.", "Its runs, timed or not, include those on the perfect crystal, and the semilocal search for the defect's structures."]}}